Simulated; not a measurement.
{"formula": "V3IrN", "space_group": "Cmcm", "property": "relaxed structure and formation energy", "method": {"name": "r²SCAN", "program": "dft", "known_error": "On magnetic metals in our tests, it missed measured formation enthalpies by 0.08 eV per atom and volumes by 2% on average. Its competing phases and elements may have used any of our builds. Put on one zero, their energies agreed within 0.13 meV per atom in nine of ten, but about one magnetic run in fifty ended in another state."}, "notes": ["A learned potential took the relaxation's first steps, and DFT finished it. No distortion of lower symmetry was looked for, except any that an order of spins or orbitals brings, so the crystal may be unstable against one.", "The values with spin–orbit coupling rest on a further run, with no atom moved and the spins started along c. All the others leave it out.", "The hull is built from a list of measured and predicted phases of these elements, in the same method. Most of those were relaxed by a learned potential and then loosely by DFT, which in a few left the potential's cell as it was.", "In our tests the cohesive energies of 22 transition metals missed by 0.4 eV per atom on average, and a compound carries its elements' errors in proportion.", "The states at the Fermi level are averaged over about 0.1 eV.", "A label such as V1 counts that element's sites, in the structure's order.", "The formation energy is relative to bcc V, fcc Ir and N₂ molecules."], "caution": "Some of these results are doubtful; see the notes after them.", "structure": {"cell": {"a": 2.815, "b": 10.488, "c": 8.04}, "sites": [["V", "4c", 0, 0.029, 0.25], ["V", "8f", 0, 0.3733, 0.0364], ["Ir", "4c", 0, 0.7473, 0.25], ["N", "4a", 0, 0, 0]], "relaxed_in": "r²SCAN", "before_relaxation": {"source": "a calculated one from the Alexandria database", "space_group": "Cmcm", "cell": {"a": 2.834, "b": 10.544, "c": 8.079}, "sites": [["V", "4c", 0, 0.0293, 0.25], ["V", "8f", 0, 0.3733, 0.0361], ["Ir", "4c", 0, 0.7468, 0.25], ["N", "4a", 0, 0, 0]]}}, "values": {"formation_energy_eV_per_atom": -0.844, "energy_above_hull_meV_per_atom": 54, "cohesive_energy_eV_per_atom": 6.03, "band_gap_eV": 0.0, "states_at_fermi_level_per_eV_per_atom": 0.76, "unenhanced_sommerfeld_coefficient_mJ_per_K2_per_mol_of_atoms": 1.8, "density_g_per_cm3": 10.05, "volume_Å3_per_atom": 11.87, "magnetic_order": "antiferromagnetic", "kind_of_order_is_decided_in_this_method": true, "net_moment_μB_per_formula_unit": 0.0, "formation_energy_with_spin_orbit_eV_per_atom": -0.848, "band_gap_with_spin_orbit_eV": 0.0, "states_at_fermi_level_with_spin_orbit_per_eV_per_atom": 0.77, "dimensions_of_bonding": 3, "is_polar": false, "nearest_neighbours_Å": {"V–N": 1.96, "V–Ir": 2.58}, "neighbours": {"V1": "2 N at 2.03 Å (163° apart), 3 Ir (2 at 2.69 and 1 at 2.95 Å) and 10 V (4 at 2.76, 2 at 2.82 and 4 at 2.89 Å)", "V2": "2 N at 1.96 Å (92° apart), 3 Ir (2 at 2.58 and 1 at 2.63 Å) and 9 V at 2.72 to 3.00 Å", "Ir": "9 V at 2.58 to 2.95 Å and 2 Ir at 2.82 Å", "N": "6 V (4 at 1.96 and 2 at 2.03 Å) [NV₆ octahedron]"}, "lowest_mixture_of_other_formulas": [{"formula": "V2N", "space_group": "P-31m", "share_of_atoms": 0.6, "formation_energy_eV_per_atom": -1.094, "structure_is_from": "the Materials Project"}, {"formula": "VIr", "space_group": "Cmmm", "share_of_atoms": 0.4, "formation_energy_eV_per_atom": -0.605, "structure_is_from": "the Materials Project"}], "energy_above_that_mixture_meV_per_atom": 54}, "notes_on_the_results": {"notes": ["Another structure of this formula, one built by analogy with a form of Cr₃IrN, in space group Pm-3m, lies 10 meV per atom above the crystal.", "DFT often gives a metal weak moments that the real one lacks, so this one's may not be real.", "In its magnetic order, a distortion shifts atoms by up to 0.01 Å, which is averaged out in the structure that is given."]}, "run_times": {"relaxation_and_ground_state": ["The learned potential PET-OMat, first guess at the structure, which DFT may not use (10 atoms): 5 s on 4 vCPUs (AMD EPYC).", "r²SCAN single point, 12 runs (10 atoms): from 16 s (324 k-points, light settings) to 89 s (324 k-points, spin-polarised, light settings) on 4 vCPUs (Intel Xeon), summing to 8.8 min.", "r²SCAN single point, 16 runs (spin-polarised): from 11 s (10 atoms, 324 k-points, light settings) to 56 s (20 atoms, 160 k-points, light settings) on 16 vCPUs (Intel Xeon), summing to 8.5 min.", "r²SCAN relaxation, 5 runs (spin-polarised): from 31 s (10 atoms, 432 k-points, 7 steps) to 2.0 min (20 atoms, 168 k-points, 7 steps) on 16 vCPUs (Intel Xeon), summing to 4.5 min.", "r²SCAN single point with band energies (20 atoms, 400 k-points, bands at 309 k-points, spin-polarised): 1.7 min on 16 vCPUs (Intel Xeon).", "r²SCAN single point with density of states (20 atoms, 90 k-points, 720-point k-mesh for the density of states, spin-polarised): 48 s on 16 vCPUs (Intel Xeon).", "r²SCAN+SOC single point with density of states (20 atoms, 90 k-points, 720-point k-mesh for the density of states): 3.5 min on 16 vCPUs (Intel Xeon).", "Together these used 5.7 vCPU-hours."]}}